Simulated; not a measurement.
{"formula": "BaZnBe2(BO3)2F2", "space_group": "P-3", "property": "Raman spectrum", "method": {"name": "harmonic modes at Γ, from force constants, Born charges and Raman tensors by perturbation theory in r²SCAN, with Placzek's formula for a powder's areas at 532 nm and 300 K, off resonance", "program": "The DFT code, with our own scripts for the modes, their symmetries and their areas", "known_error": "In our tests on 40 insulators, half of 110 measured Raman lines were met within 1.4%, and nine in ten within 7%; the line of largest area was the one that is measured strongest in 8 of 10 crystals (whose spectra we took from memory), and no efficiency was set against a measured one."}, "notes": ["Strongest means of largest area. Widths aren't calculated, and a narrow line may stand taller.", "Only a few kinds of bond are examined in naming a mode's motion, so it may also stretch others.", "The remaining notes are on the crystal's structure and ground state.", "The gap in r²SCAN is typically 20 to 30% too narrow, by our tests."], "caution": "Some of these results are doubtful; see the notes after them.", "values": {"lines_allowed_by_symmetry": 12, "strongest_line_cm-1": 233, "strongest_line_percent_of_area": 28, "strongest_line_efficiency_1e-9_per_cm_per_sr": 11, "total_efficiency_1e-9_per_cm_per_sr": 40, "lines": [{"frequency_cm-1": 150, "symmetry": "Eg", "area_percent_of_strongest": 27, "kinetic_energy_and_motion": "O 74%; shifts BO₃ groups"}, {"frequency_cm-1": 233, "symmetry": "Ag", "area_percent_of_strongest": 100, "kinetic_energy_and_motion": "O 42%, F 34%"}, {"frequency_cm-1": 236, "symmetry": "Eg", "area_percent_of_strongest": 92, "kinetic_energy_and_motion": "F 51%, O 48%"}, {"frequency_cm-1": 365, "symmetry": "Eg", "area_percent_of_strongest": 30, "kinetic_energy_and_motion": "O 52%, F 46%"}, {"frequency_cm-1": 374, "symmetry": "Ag", "area_percent_of_strongest": 2, "kinetic_energy_and_motion": "O 50%, F 41%"}, {"frequency_cm-1": 515, "symmetry": "Ag", "area_percent_of_strongest": 3, "kinetic_energy_and_motion": "O 77%, F 16%; turns BO₃ groups"}, {"frequency_cm-1": 649, "symmetry": "Eg", "area_percent_of_strongest": 13, "kinetic_energy_and_motion": "O 69%, Be 23%; bends BO₃ groups"}, {"frequency_cm-1": 661, "symmetry": "Ag", "area_percent_of_strongest": 1, "kinetic_energy_and_motion": "Be 50%, B 39%; stretches Be–F"}, {"frequency_cm-1": 796, "symmetry": "Eg", "area_percent_of_strongest": 4, "kinetic_energy_and_motion": "Be 65%, O 32%; stretches Be–O"}, {"frequency_cm-1": 804, "symmetry": "Ag", "area_percent_of_strongest": 11, "kinetic_energy_and_motion": "B 35%, Be 33%, O 29%; bends BO₃ groups"}, {"frequency_cm-1": 967, "symmetry": "Ag", "area_percent_of_strongest": 77, "kinetic_energy_and_motion": "O 98%; stretches B–O symmetrically"}, {"frequency_cm-1": 1254, "symmetry": "Eg", "area_percent_of_strongest": 3, "kinetic_energy_and_motion": "B 75%, O 25%; stretches B–O antisymmetrically"}], "optical_modes_by_where_symmetry_allows_them": {"Raman": "6Ag + 6Eg", "infrared": "7Au + 7Eu"}, "mean_electronic_permittivity": 2.89}, "structure": {"cell": {"a": 4.598, "c": 7.686}, "sites": [["Ba", "1a", 0, 0, 0], ["Zn", "1b", 0, 0, 0.5], ["Be", "2d", "1/3", "2/3", 0.2758], ["B", "2d", "1/3", "2/3", 0.6715], ["O", "6g", 0.0263, 0.375, 0.6719], ["F", "2d", "1/3", "2/3", 0.0652]], "relaxed_in": "r²SCAN", "starting_structure": "a calculated one from the Open Quantum Materials Database"}, "ground_state": {"method": "r²SCAN", "program": "dft", "energy_above_hull_meV_per_atom": 0, "magnetic_order": "none"}, "notes_on_the_results": {"notes": ["The line at 236 cm⁻¹ is 92% as strong as the strongest, so a small error could make them change places.", "In the vibration at 233 cm⁻¹, with the largest move of an atom taken as 0.1 Å, the first-order changes of length include +0.04 Å for Zn–O (2.13 Å long), −0.02 Å for Ba–F (2.70 Å long) and −0.06 Å for Ba–O (3.02 Å long).", "A separate calculation of its harmonic spectrum, by frozen waves, found no imaginary mode at its own wavevectors."]}, "run_times": {"this_property": ["r²SCAN DFPT Γ-point phonons, permittivity and Born charges with their ground state (14 atoms, 75 k-points, further k-points of its own for the field's response): 19 s on 16 vCPUs (AMD EPYC).", "r²SCAN DFPT Raman tensors and χ⁽²⁾ with their ground state (14 atoms, 32 k-points, 75-point k-mesh for the density and further k-points of its own for the field's response): 27 s on 16 vCPUs (Intel Xeon).", "Together these used 12 vCPU-minutes."]}}